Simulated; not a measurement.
{"formula": "FeSb2F8", "space_group": "P-1", "property": "magnetic ordering temperature, exchange couplings and magnons", "method": {"name": "r²SCAN+U+rVV10 (U = 2.5 eV on Fe) fit to collinear orders' energies, with a classical Monte Carlo", "program": "The DFT code and UppASD 6.0.2", "known_error": "On oxides and fluorides with a U it was mostly too low, and came within a quarter of the measured ordering temperature for 7 of 9 in our first test but only 1 of 11 in a second, where it gave 0.1 to 2 times the measured one, and it was far too high for a ferromagnetic iodide."}, "notes": ["The couplings are from the energies of collinear orders, with the relaxed crystal held. 17 runs were made, in cells of up to 44 atoms. The k-meshes have 16 to 32 points.", "The magnons are from linear spin-wave theory without anisotropy.", "The Curie–Weiss temperature is much rougher than an ordering temperature, and can have the wrong sign where couplings compete.", "A coupling's neighbours are the number of such pairs that an atom of its first site has, on average.", "With the same couplings, quantum spins S would have mean-field and Curie–Weiss temperatures (S + 1)/S times as large as these classical ones.", "With a U the couplings and magnons may still be too strong. Classical spins order too low, which can hide that in the temperature.", "The values leave out spin–orbit coupling.", "The remaining notes are on the crystal's structure and ground state.", "In our tests on five chlorides and bromides, the gap in r²SCAN with a U was up to 1.5 eV too narrow. We have tested no fluoride, whose gap may be several eV too narrow.", "r²SCAN+U+rVV10 can choose the wrong magnetic order, or give one to a crystal that really has none.", "With a U, an order of the d orbitals can distort a crystal far more than it really does."], "structure": {"cell": {"a": 5.102, "b": 5.735, "c": 5.905, "alpha": 73.57, "beta": 74.88, "gamma": 77.75}, "sites": [["Fe", "1a", 0, 0, 0], ["Sb", "2i", 0.314, 0.34, 0.3344], ["F", "2i", 0.0926, 0.6309, 0.5861], ["F", "2i", 0.2233, 0.6396, 0.0537], ["F", "2i", 0.2405, 0.0575, 0.6688], ["F", "2i", 0.2762, 0.1209, 0.1432]], "relaxed_in": "r²SCAN+U+rVV10 (U = 2.5 eV on Fe)", "starting_structure": "a calculated one from the Alexandria database"}, "values": {"neel_temperature_K": 1.7, "mean_field_temperature_K": 3.2, "curie_weiss_temperature_K": -2.7, "model_keeps_the_order": true, "magnon_bandwidth_meV": 0.54, "fastest_magnon_speed_km_per_s": 0.38, "slowest_magnon_speed_km_per_s": 0.06, "mean_spins_with_what_they_induce_μB": {"Fe": 4.0}, "chief_couplings": [{"pair": "Fe–Fe", "distance_Å": 5.1, "neighbours": 2, "spins": "parallel", "J_meV": 0.02}, {"pair": "Fe–Fe", "distance_Å": 5.74, "neighbours": 2, "spins": "parallel", "J_meV": 0.06}, {"pair": "Fe–Fe", "distance_Å": 5.9, "neighbours": 2, "spins": "opposed", "J_meV": 0.05}, {"pair": "Fe–Fe", "distance_Å": 6.72, "neighbours": 2, "spins": "opposed", "J_meV": -0.11}, {"pair": "Fe–Fe", "distance_Å": 6.82, "neighbours": 2, "spins": "parallel", "J_meV": -0.05}, {"pair": "Fe–Fe", "distance_Å": 6.97, "neighbours": 2, "spins": "opposed", "J_meV": -0.31}, {"pair": "Fe–Fe", "distance_Å": 8.45, "neighbours": 2, "spins": "opposed", "J_meV": -0.01}]}, "ground_state": {"method": "r²SCAN+U+rVV10", "program": "dft", "energy_above_hull_meV_per_atom": 24, "magnetic_order": "antiferromagnetic"}, "notes_on_the_results": {"notes": ["They are fitted to E = −Σ J e·e over pairs of unit vectors, so a positive J favours parallel spins. There are 7 couplings, out to 8.4 Å, which take in those of longer bonds. The fit misses the energies by 0.00 meV per spin, where those energies span 1.0 meV per spin.", "All of one atom's couplings add up to: Fe +0.82 meV. In such a sum each counts as positive where it favours this order. In the model, parallel spins lie 0.76 meV per spin above this order, with the structure held.", "In the model this order is stable against every small turn, so no spiral, canting or other order lies lower.", "The remaining notes are on the crystal's structure and ground state.", "The crystal's relaxation began in space group C2/m with 11 atoms in the primitive cell, and didn't keep that symmetry."]}, "run_times": {"this_property": ["r²SCAN+U+rVV10 single point, 17 runs (spin-polarised): from 10 s (22 atoms, 32 k-points) to 26 s (44 atoms, 16 k-points) on 16 vCPUs (AMD EPYC), summing to 5.8 min.", "UppASD, classical Heisenberg Monte Carlo temperature scan with the model's ground state and spin waves (2 spins and 14 couplings per cell, supercells of some thousands of spins): 14 s on 16 vCPUs (Intel Xeon).", "Together these used 97 vCPU-minutes."]}}